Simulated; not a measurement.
{"formula": "ZnCoP2O7", "space_group": "C2", "property": "refractive index and optical absorption", "method": {"name": "r²SCAN+U by independent particles, moved to HSE06's gap, without excitons, local fields, phonons or spin–orbit coupling", "program": "dft", "known_error": "We have no test on magnets, and in our tests on 54 other crystals with direct gaps over 1.2 eV, it missed the refractive index measured below the gap by 3% on average."}, "notes": ["In a magnet one shift for all transitions is crude, and those within an ion's own shell, which colour many such crystals, are missing.", "The onsets share the error of HSE06's gap. In our tests on 44 magnetic insulators of 3d metals, HSE06 missed the measured gap, mostly an edge of absorption, by 0.7 eV on average, and was usually too wide.", "The remaining notes are on the crystal's structure and ground state.", "In our tests on oxides, the gap in r²SCAN with a U missed measured ones by 0.5 eV on average, and was about as often too wide as too narrow.", "r²SCAN+U can choose the wrong magnetic order, or give one to a crystal that really has none."], "caution": "The crystal's structure or ground state is in some doubt; see the notes after the results.", "values": {"refractive_index_at_long_wavelengths": 1.72, "electronic_permittivity": 2.95, "refractive_index_at_589_nm": 1.73, "refractive_index_at_589_nm_by_polarisation": {"at 16° from c": 1.72, "along b": 1.74, "at 30° from a": 1.74}, "birefringence_at_long_wavelengths": 0.02, "birefringence_at_589_nm": 0.022, "abbe_number": 65, "onset_of_direct_absorption_at_1_per_μm_eV": 5.0, "onset_above_band_gap_eV": 0.04, "onset_of_direct_absorption_at_10_per_μm_eV": 7.02, "direct_absorption_at_589_nm_per_μm": 0, "efficiency_of_an_ideal_solar_cell_0.5_μm_thick_by_direct_absorption_percent": 0.0}, "structure": {"cell": {"a": 6.539, "b": 8.3, "c": 4.505, "beta": 103.86}, "sites": [["Zn", "2a", 0, 0, 0], ["Co", "2a", 0, 0.3804, 0], ["P", "4c", 0.2172, 0.6921, 0.4073], ["O", "2b", 0, 0.6978, 0.5], ["O", "4c", 0.1203, 0.1905, 0.2869], ["O", "4c", 0.2237, 0.539, 0.2247], ["O", "4c", 0.2266, 0.8438, 0.2194]], "relaxed_in": "r²SCAN+U (U = 2.3 eV on Co)", "starting_structure": "a calculated one from the Open Quantum Materials Database"}, "ground_state": {"method": "r²SCAN+U", "program": "dft", "energy_above_hull_meV_per_atom": 12, "magnetic_order": "antiferromagnetic"}, "notes_on_the_results": {"notes": ["Every transition is moved up by 1.16 eV, which makes the least direct gap 4.99 eV, as in HSE06. The band gap in HSE06 is 4.96 eV, and without phonons nothing is absorbed between the two.", "The transition across r²SCAN+U's least direct gap is weak: its Kane energy 2|p|²/m is 0.02 eV, as a mean over polarisations. No transition at that point up to 3.0 eV higher has a mean Kane energy of 1 eV.", "Some polarisation reaches 1 per μm at 4.99 eV, and each has done so by 5.26 eV. But they don't all reach it at once until 5.80 eV.", "The remaining notes are on the crystal's structure and ground state.", "The crystal lies 12 meV per atom above another structure of this formula, one from the Materials Project in space group P2_1/c."]}, "run_times": {"this_property": ["HSE06 single point with band energies (22 atoms, 30 k-points, bands at 7 k-points, spin-polarised): 89 s on 16 vCPUs (AMD EPYC).", "r²SCAN+U single point with independent-particle optics, 2 runs (22 atoms, 180 k-points, spin-polarised): 49 s (1 k-point for the optics, 45 empty bands) and 12 min (67 empty bands, k·p interpolation between the k-points) on 16 vCPUs.", "Together these used 3.7 vCPU-hours."]}}